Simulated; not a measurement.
{"material": "P6₃/m Ti₃Se₄(10-10) on R-3c GaF₃(10-14)", "family": "metals on semiconductors and insulators", "design": {"substrate": "GaF3", "film": "Ti3Se4", "fit": 1}, "method": "One abrupt interface between two stoichiometric slabs in vacuum, at 0 K, with the film strained to the substrate. Indices are on the axes of each space group's standard setting. Each crystal was relaxed beforehand in r²SCAN+rVV10 in VASP. The learned potential PET-MAD ranked its faces and endings, and with D3 chose the arrangement, and but for magnetic metals and some other magnets set the film's thinning and inner displacements and each slab's far face, which DFT holds as they are. r²SCAN+rVV10 in our DFT code (PAW, 480 eV, dipole correction) relaxed up to 6 Å on each side of the interface, and the same atoms of each slab alone, for up to three pairs of endings. The values are those of the pair with the highest work of separation less the cost of its two cuts, which is the potential's less what the bare slabs gain in DFT. Band edges are those of the unstrained bulk crystals in HSE06, plus any spin–orbit shift from r²SCAN in VASP, lined up by the atoms' potentials in each slab's middle, and followed to the interface along any field there.", "check_against_measurements": {"summary": "The barriers were compared with published measurements on 249 pairs, whatever face was measured and with a pair's two barriers related by its measured gap, and were 0.45 eV off for electrons and 0.53 for holes (root mean square), with the largest misses on wide gaps. Their differences between two substrates under one metal beat predicting none, though for electrons only narrowly without the gaps of over 5 eV, but those between two metals on one substrate didn't: they were 0.44 eV off against 0.38, though 70% of those measured at 0.2 eV or more had the right sign. The works were compared with those of 62 pairs, mostly from liquid drops on ceramics or glass and then raised by 28% (the median by which the solid metals' calculated surface energies exceed their liquids' measured surface tensions), and were 0.76 J/m² too high on average, most of all on nitrides, SiC and diamond, and their differences were worse than predicting none (1.04 against 0.54 J/m²). The dipole is unchecked. Where two metals' barriers were calculated to differ by 0.65 eV or more, the measured difference was typically a third of that, so a ranking of metals is the calculation's, and may not hold in real contacts. The 25 electron barriers that were calculated at 0.6 eV or less, with 1.5 eV or more for holes, were 0.5 eV too low on average. About a fifth of the library was added after this comparison: most of its magnets, ordered alloys and semimetals, every crystal of over 24 atoms, and those with Pr, Nd or a noble gas. Eleven electron barriers with those metals, seven of them Cr's, were then 0.77 eV off, or 0.43 without Cr on BN, which was 2.2 eV too low. Three more were stopped unfinished.", "properties": {"electron barrier": {"bar": "missed, with an error in a change of substrate of 0.63 eV, against a bar of 0.40 and 1.31 for predicting no change", "least_change_taken_as_resolved": "0.65 eV"}, "hole barrier": {"bar": "missed, with an error in a change of substrate of 0.80 eV, against a bar of 0.40 and 1.71 for predicting no change", "least_change_taken_as_resolved": "0.8 eV"}}, "failed": {"a barrier's change between two metals on one substrate": "an error of 0.44 eV, against a bar of 0.40 and 0.38 for predicting no change", "work of separation": "an error in a change of 1.04 J/m², against a bar of 0.45 and 0.54 for predicting no change"}}, "known_limit": "Against measurements of liquid metals on crystals with a gap, this method's works of separation did worse than predicting no change. They are those of ideal, clean faces, and can be many times the measured ones, above all on diamond, SiC and nitrides. Our DFT code often warns that a k-mesh, which is shifted off Γ, lacks the crystal's symmetry. For 107 bulk crystals with that warning, the HSE06 gaps were within 0.1 eV of VASP's. Its effect on the slabs is untested.", "warnings": ["Nothing tests how far the two crystals would react in time, or whether this interface could be grown. Other faces, endings or oxygen contents can give very different values."], "caution": "Some of these results are doubtful; see the notes after them.", "substrate": {"formula": "GaF3", "space_group": "R-3c", "lattice_lengths_A": [4.829, 4.829, 13.186], "face": "(10-14)", "cells_in_the_ending": 1, "outer_planes_before_relaxing": "F₂, Ga₂F₂ at 0.9 Å, F₂ at 1.9 Å, F₂ at 2.6 Å", "on_the_relaxed_bare_face": "each element's outermost atom lies at a depth of 0.0 Å for F and 1.5 Å for Ga", "hse06_gap_eV": 7.76, "r2scan_rvv10_gap_without_spin_orbit_coupling_eV": 6.19, "spin_orbit_coupling_included": true, "bare_ionisation_energy_eV": 13.56, "bare_electron_affinity_eV": 5.8}, "film": {"formula": "Ti3Se4", "space_group": "P6_3/m", "lattice_lengths_A": [9.857, 9.857, 3.568], "face": "(10-10)", "cells_in_the_ending": 1, "outer_planes_before_relaxing": "Ti, Se at 0.7 Å, Se at 1.5 Å, Ti at 2.2 Å", "on_the_relaxed_bare_face": "each element's outermost atom lies at a depth of 0.0 Å for Ti and 0.3 Å for Se", "note": "The lattice lengths are the unstrained crystal's, and the bare levels the strained film's.", "bare_work_function_eV": 3.62}, "fit": "2 cells of Ti₃Se₄(10-10) on 2 of GaF₃(10-14), with [0001] along [20-2-1], in 68.6 Å² and 168 atoms; the film is strained by −0.5% and −2.0% in the plane and +0.9% along its normal", "values": {"electron_barrier_eV": 0.22, "hole_barrier_eV": 7.54, "work_of_separation_J_per_m2": 1.36, "shortest_distance_across_A": 2.04, "interface_dipole_eV": -2.4}, "standard_errors": {"electron_barrier_eV": 0.2, "hole_barrier_eV": 0.2, "interface_dipole_eV": 0.2}, "definitions": {"electron_barrier_eV": "The substrate's conduction edge less the Fermi level.", "hole_barrier_eV": "The Fermi level less the substrate's valence edge.", "work_of_separation_J_per_m2": "The energy to part the interface into two relaxed slabs, with the film still strained.", "shortest_distance_across_A": "The shortest distance between an atom of the substrate and one of the film.", "interface_dipole_eV": "How far joining raises the film's levels against the substrate's, from where a common vacuum level puts them.", "standard_errors": "Rough allowances for tied endings, a field in a slab, charge in r²SCAN's bands or a semimetal's gap on the k-mesh. They aren't statistical, and leave out the method's own error."}, "search": ["the learned potential PET-MAD, with D3's dispersion, relaxed 48 placings of 3 pairs of endings, and has a work of separation of 1.62 J/m² for this one", "GaF₃ ends, before relaxing and in one cell of its face, in F₂, Ga₂F₂ at 0.9 Å, F₂ at 1.9 Å, F₂ at 2.6 Å", "Ti₃Se₄ ends, before relaxing and in one cell of its face, in Ti, Se at 0.7 Å, Se at 1.5 Å, Ti at 2.2 Å"], "other_endings": ["in the same DFT with Ti₃Se₄ ending in Se, Ti at 1.5 Å, Se₂ at 3.1 Å, which ranks 0.67 J/m² behind: electron barrier 1.21 eV, hole barrier 6.55 eV, dipole −1.99 eV and work of separation 0.74 J/m², with a bare work function of 5.02 eV for Ti₃Se₄ and Ti–F nearest across (its joined cell's furthest atom, of F, moved 2.62 Å; less sure, for a rearranged joined cell)", "in the same DFT with Ti₃Se₄ ending in Se₂, TiSe at 0.4 Å, Ti₂ at 1.7 Å, TiSe₂ at 3.0 Å, which ranks 0.78 J/m² behind: electron barrier 0.54 eV, hole barrier 7.22 eV, dipole −1.73 eV and work of separation 0.59 J/m², with a bare work function of 4.61 eV for Ti₃Se₄ and Ti–F nearest across (its joined cell's furthest atom, of F, moved 2.03 Å; less sure, for a rearranged joined cell)"], "bonding": "shortest distance across 2.04 Å (Ti–F, the film's atom first); contacts within 1.17 times their covalent radii and 0.7 Å of both atoms' shortest: Ti–F 8.7 per nm² at 2.04–2.35 Å", "structure": {"cell_A": [[0.0, 7.1, 0.0], [-9.658, 0.0, 0.0], [0.0, 0.0, 50.4]], "symbols": "F F Ga Ga F F F F F F Ga Ga F F F F F F Ga Ga F F F F F F Ga Ga F F F F F F Ga Ga F F F F F F Ga Ga F F F F F F Ga Ga F F F F F F Ga Ga F F F F F F Ga Ga F F F F F F Ga Ga F F F F F F Ga Ga F F F F F F Ga Ga F F F F F F Ga Ga F F F F F F Ga Ga F F F F Se Se Se Ti Ti Ti Ti Se Se Se Ti Se Se Ti Se Se Se Ti Ti Ti Ti Se Se Se Ti Se Se Ti Se Se Se Ti Ti Ti Ti Se Se Se Ti Se Se Ti Se Se Se Ti Ti Ti Ti Se Se Se Ti Se Se Ti", "substrate_atoms": 112, "positions_from_the_learned_potential_A": [[-3.94, 5.49, 7.55], [-0.92, 1.96, 7.58], [-4.88, 1.6, 9.04], [-4.78, 5.15, 9.03], [-4.16, 3.36, 9.13], [-0.65, 6.91, 9.13], [-1.53, 4.6, 9.87], [-3.29, 1.05, 9.87], [-0.93, 1.95, 10.66], [-3.89, 5.5, 10.64], [-2.39, 4.88, 11.57], [-2.44, 1.33, 11.57], [-1.77, 6.67, 11.6], [-3.06, 3.12, 11.59], [-3.97, 0.76, 12.5], [-0.86, 4.31, 12.49], [-3.29, 5.19, 13.21], [-1.54, 1.64, 13.21], [-4.83, 1.06, 14.16], [-4.83, 4.61, 14.16], [-4.17, 2.84, 14.16], [-0.66, 6.39, 14.16], [-1.54, 4.03, 15.1], [-3.29, 0.48, 15.1], [-0.88, 1.38, 15.8], [-3.95, 4.93, 15.8], [-2.41, 4.35, 16.74], [-2.41, 0.8, 16.74], [-1.76, 6.12, 16.74], [-3.07, 2.57, 16.74], [-3.95, 0.22, 17.69], [-0.88, 3.77, 17.69], [-3.29, 4.66, 18.39], [-1.54, 1.11, 18.39], [-4.83, 0.53, 19.33], [-4.83, 4.08, 19.33], [-4.17, 2.31, 19.33], [-0.66, 5.86, 19.33], [-1.54, 3.5, 20.3], [-3.29, 7.07, 20.29], [-0.82, 0.86, 21.05], [-4.0, 4.38, 21.03], [-2.44, 3.86, 21.9], [-2.4, 0.28, 21.9], [-1.78, 5.61, 21.88], [-3.0, 2.05, 21.99], [-3.9, 6.77, 22.9], [-0.96, 3.44, 23.0], [-3.27, 4.18, 23.62], [-1.53, 0.43, 23.62], [-4.82, 0.02, 24.47], [-4.8, 3.61, 24.46], [-4.22, 1.8, 24.39], [-0.43, 4.93, 25.38], [-0.9, 2.28, 26.04], [-4.33, 6.9, 26.13], [-8.77, 5.49, 7.55], [-5.75, 1.96, 7.58], [-0.05, 1.6, 9.04], [-9.6, 5.15, 9.03], [-8.99, 3.36, 9.13], [-5.48, 6.91, 9.13], [-6.36, 4.6, 9.87], [-8.12, 1.05, 9.87], [-5.76, 1.95, 10.66], [-8.72, 5.5, 10.64], [-7.22, 4.88, 11.57], [-7.27, 1.33, 11.57], [-6.6, 6.67, 11.6], [-7.89, 3.12, 11.59], [-8.8, 0.76, 12.5], [-5.69, 4.31, 12.49], [-8.12, 5.19, 13.21], [-6.37, 1.64, 13.21], [-9.66, 1.06, 14.16], [-9.66, 4.61, 14.16], [-9.0, 2.84, 14.16], [-5.49, 6.39, 14.16], [-6.37, 4.03, 15.1], [-8.12, 0.48, 15.1], [-5.71, 1.38, 15.8], [-8.78, 4.93, 15.8], [-7.24, 4.35, 16.74], [-7.24, 0.8, 16.74], [-6.59, 6.12, 16.74], [-7.9, 2.57, 16.74], [-8.78, 0.22, 17.69], [-5.71, 3.77, 17.69], [-8.12, 4.66, 18.39], [-6.37, 1.11, 18.39], [-9.66, 0.53, 19.33], [-9.66, 4.08, 19.33], [-9.0, 2.31, 19.33], [-5.49, 5.86, 19.33], [-6.34, 3.47, 20.33], [-8.12, 7.0, 20.29], [-5.66, 0.85, 21.04], [-8.78, 4.37, 21.01], [-7.25, 3.81, 21.92], [-7.19, 0.21, 21.89], [-6.55, 5.56, 21.95], [-7.91, 1.99, 21.98], [-8.7, 6.73, 22.92], [-5.79, 3.19, 22.94], [-8.11, 4.14, 23.59], [-6.42, 0.56, 23.66], [-9.43, 0.96, 23.98], [-9.54, 3.29, 24.54], [-8.37, 3.41, 26.15], [-5.54, 5.36, 24.4], [-4.97, 3.5, 26.19], [-8.95, 0.1, 25.95], [-1.8, 1.76, 42.85], [-8.44, 7.09, 42.83], [-4.96, 7.08, 42.42], [-6.74, 1.76, 42.07], [-2.61, 7.09, 41.28], [-9.54, 1.76, 41.21], [-5.52, 7.09, 39.89], [-7.35, 1.76, 39.69], [-3.65, 1.76, 39.7], [-0.71, 7.09, 39.57], [-2.84, 7.08, 37.98], [-5.3, 7.09, 37.3], [-1.86, 1.77, 36.44], [-4.33, 1.77, 35.76], [-6.51, 1.78, 34.3], [-3.6, 7.09, 34.02], [-9.61, 0.01, 33.83], [-1.74, 1.78, 33.79], [-7.27, 0.0, 32.67], [-4.72, 1.77, 32.48], [-0.62, 7.09, 31.36], [-2.39, 1.78, 31.31], [-8.43, 1.78, 31.17], [-5.49, 7.09, 30.85], [-7.71, 7.1, 29.48], [-0.52, 7.06, 28.68], [-6.74, 1.73, 27.96], [-9.11, 1.77, 27.27], [-1.8, 5.31, 42.85], [-8.44, 3.54, 42.83], [-4.96, 3.53, 42.42], [-6.74, 5.31, 42.07], [-2.61, 3.54, 41.28], [-9.54, 5.31, 41.21], [-5.52, 3.54, 39.89], [-7.35, 5.31, 39.69], [-3.65, 5.31, 39.7], [-0.71, 3.54, 39.57], [-2.84, 3.53, 37.98], [-5.3, 3.54, 37.3], [-1.86, 5.32, 36.44], [-4.33, 5.32, 35.76], [-6.51, 5.33, 34.3], [-3.6, 3.54, 34.02], [-9.61, 3.56, 33.83], [-1.74, 5.33, 33.79], [-7.27, 3.55, 32.67], [-4.72, 5.32, 32.48], [-0.62, 3.57, 31.37], [-2.41, 5.33, 31.31], [-8.41, 5.32, 31.18], [-5.47, 3.55, 30.85], [-7.67, 3.54, 29.46], [-0.44, 3.62, 28.69], [-6.79, 5.36, 27.89], [-9.08, 5.36, 27.1]], "relaxed_positions_A": [[-3.94, 5.49, 7.55], [-0.92, 1.96, 7.58], [-4.88, 1.6, 9.04], [-4.78, 5.15, 9.03], [-4.16, 3.36, 9.13], [-0.65, 6.91, 9.13], [-1.53, 4.6, 9.87], [-3.29, 1.05, 9.87], [-0.93, 1.95, 10.66], [-3.89, 5.5, 10.64], [-2.39, 4.88, 11.57], [-2.44, 1.33, 11.57], [-1.77, 6.67, 11.6], [-3.06, 3.12, 11.59], [-3.97, 0.76, 12.5], [-0.86, 4.31, 12.49], [-3.29, 5.19, 13.21], [-1.54, 1.64, 13.21], [-4.83, 1.06, 14.16], [-4.83, 4.61, 14.16], [-4.17, 2.84, 14.16], [-0.66, 6.39, 14.16], [-1.54, 4.03, 15.1], [-3.29, 0.48, 15.1], [-0.88, 1.38, 15.8], [-3.95, 4.93, 15.8], [-2.41, 4.35, 16.74], [-2.41, 0.8, 16.74], [-1.76, 6.12, 16.74], [-3.07, 2.57, 16.74], [-3.95, 0.22, 17.69], [-0.88, 3.77, 17.69], [-3.29, 4.66, 18.39], [-1.54, 1.11, 18.39], [-4.83, 0.53, 19.33], [-4.83, 4.08, 19.33], [-4.17, 2.31, 19.33], [-0.66, 5.86, 19.33], [-1.54, 3.51, 20.27], [-3.29, 7.09, 20.28], [-0.86, 0.85, 20.99], [-3.97, 4.39, 20.98], [-2.43, 3.85, 21.91], [-2.4, 0.28, 21.92], [-1.78, 5.61, 21.84], [-3.03, 2.06, 21.95], [-3.94, 6.78, 22.83], [-0.94, 3.39, 22.89], [-3.27, 4.19, 23.58], [-1.54, 0.41, 23.6], [-4.8, 0.0, 24.46], [-4.78, 3.64, 24.51], [-4.28, 1.81, 24.39], [-0.54, 4.86, 25.27], [-0.98, 2.23, 25.91], [-3.95, 6.76, 25.93], [-8.77, 5.49, 7.55], [-5.75, 1.96, 7.58], [-0.05, 1.6, 9.04], [-9.6, 5.15, 9.03], [-8.99, 3.36, 9.13], [-5.48, 6.91, 9.13], [-6.36, 4.6, 9.87], [-8.12, 1.05, 9.87], [-5.76, 1.95, 10.66], [-8.72, 5.5, 10.64], [-7.22, 4.88, 11.57], [-7.27, 1.33, 11.57], [-6.6, 6.67, 11.6], [-7.89, 3.12, 11.59], [-8.8, 0.76, 12.5], [-5.69, 4.31, 12.49], [-8.12, 5.19, 13.21], [-6.37, 1.64, 13.21], [-9.66, 1.06, 14.16], [-9.66, 4.61, 14.16], [-9.0, 2.84, 14.16], [-5.49, 6.39, 14.16], [-6.37, 4.03, 15.1], [-8.12, 0.48, 15.1], [-5.71, 1.38, 15.8], [-8.78, 4.93, 15.8], [-7.24, 4.35, 16.74], [-7.24, 0.8, 16.74], [-6.59, 6.12, 16.74], [-7.9, 2.57, 16.74], [-8.78, 0.22, 17.69], [-5.71, 3.77, 17.69], [-8.12, 4.66, 18.39], [-6.37, 1.11, 18.39], [-9.66, 0.53, 19.33], [-9.66, 4.08, 19.33], [-9.0, 2.31, 19.33], [-5.49, 5.86, 19.33], [-6.34, 3.5, 20.31], [-8.12, 7.06, 20.27], [-5.68, 0.85, 20.99], [-8.76, 4.39, 20.96], [-7.25, 3.84, 21.94], [-7.2, 0.25, 21.91], [-6.56, 5.59, 21.87], [-7.86, 2.03, 21.92], [-8.71, 6.78, 22.89], [-5.78, 3.24, 22.97], [-8.15, 4.19, 23.52], [-6.41, 0.56, 23.64], [-9.43, 0.92, 24.13], [-9.55, 3.27, 24.5], [-8.42, 3.43, 26.05], [-5.57, 5.36, 24.37], [-4.72, 3.62, 26.24], [-9.03, 0.02, 25.77], [-1.89, 1.75, 42.82], [-8.53, 7.08, 42.8], [-5.06, 7.07, 42.39], [-6.83, 1.75, 42.04], [-2.7, 7.08, 41.25], [-9.63, 1.75, 41.18], [-5.62, 7.08, 39.86], [-7.45, 1.75, 39.66], [-3.74, 1.75, 39.67], [-0.8, 7.08, 39.54], [-2.93, 7.07, 37.95], [-5.4, 7.08, 37.27], [-1.96, 1.76, 36.41], [-4.43, 1.76, 35.73], [-6.6, 1.77, 34.27], [-3.69, 7.08, 33.99], [-9.7, -0.0, 33.8], [-1.83, 1.77, 33.76], [-7.38, -0.01, 32.63], [-4.77, 1.76, 32.47], [-0.65, 7.08, 31.31], [-2.45, 1.77, 31.28], [-8.49, 1.77, 31.1], [-5.58, 7.09, 30.83], [-7.75, 7.1, 29.38], [-0.57, 7.06, 28.61], [-6.8, 1.7, 27.78], [-9.19, 1.82, 27.28], [-1.89, 5.3, 42.82], [-8.53, 3.53, 42.8], [-5.06, 3.52, 42.39], [-6.83, 5.3, 42.04], [-2.7, 3.53, 41.25], [-9.63, 5.3, 41.18], [-5.62, 3.53, 39.86], [-7.45, 5.3, 39.66], [-3.74, 5.3, 39.67], [-0.8, 3.53, 39.54], [-2.93, 3.52, 37.95], [-5.4, 3.53, 37.27], [-1.96, 5.31, 36.41], [-4.43, 5.31, 35.73], [-6.6, 5.32, 34.27], [-3.69, 3.53, 33.99], [-9.7, 3.55, 33.8], [-1.83, 5.32, 33.76], [-7.38, 3.54, 32.63], [-4.78, 5.31, 32.47], [-0.66, 3.56, 31.33], [-2.46, 5.32, 31.29], [-8.47, 5.31, 31.09], [-5.58, 3.53, 30.82], [-7.73, 3.53, 29.36], [-0.55, 3.61, 28.65], [-6.87, 5.35, 27.75], [-9.19, 5.29, 27.08]], "largest_force_eV_per_A": 0.049}, "notes_on_the_results": {"warnings": ["The Fermi level has reached r²SCAN's own conduction band, whose carriers hold it back, so the barriers are less sure. The edges are read just behind the relaxed atoms.", "The joined cell has rearranged, moving an atom of F in GaF₃ by 2.3 Å, and another search could end elsewhere.", "The crystals have begun to react or mix, and the values include that. These atoms have lost at least half of their shortest bonds to their own crystal, and are bonded to the other: 2 F of GaF₃ (from Ga to Ti).", "The calculated cell of GaF₃ differs in shape from its measured one by over 5%, so the fit and the strains may not be the real crystal's."]}, "run_times": ["structure search with the learned potential PET-MAD and D3 (168 atoms): 996 s on 16 vCPUs (AMD EPYC).", "r²SCAN+rVV10 potentials and edges of a bulk crystal in our DFT code (8 atoms): 7 s on 16 vCPUs (AMD EPYC).", "HSE06 band edges of a bulk crystal in our DFT code (8 atoms): 15 s on 16 vCPUs (Intel Xeon).", "r²SCAN+rVV10 relaxation of a slab in our DFT code, 7 runs (56 to 168 atoms): 71 to 1,289 s each on 16 vCPUs (AMD EPYC).", "r²SCAN+rVV10 single point of a slab in our DFT code, 3 runs (168 atoms): 296 to 384 s each on 60 vCPUs (Intel Xeon).", "r²SCAN+rVV10 single point of a slab in our DFT code, 4 runs (56 to 112 atoms): 104 to 130 s each on 16 vCPUs (AMD EPYC)."]}